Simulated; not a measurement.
{"formula": "LaRh2Al10", "space_group": "Cmcm", "property": "relaxed structure and formation energy", "method": {"name": "r²SCAN", "program": "dft", "known_error": "On alloys and other crystals with few anions or none in our tests, it missed measured formation enthalpies by 0.05 eV per atom and volumes by 1.5% on average. Its competing phases and elements may have used any of our builds. Put on one zero, their energies agreed within 0.13 meV per atom in nine of ten, but about one magnetic run in fifty ended in another state."}, "notes": ["A learned potential took the relaxation's first steps, and DFT finished it. No distortion of lower symmetry was looked for, except any that an order of spins or orbitals brings, so the crystal may be unstable against one.", "The hull is built from a list of measured and predicted phases of these elements, in the same method. Most of those were relaxed by a learned potential and then loosely by DFT, which in a few left the potential's cell as it was.", "In our tests the cohesive energies of 22 transition metals missed by 0.4 eV per atom on average, and a compound carries its elements' errors in proportion.", "The states at the Fermi level are averaged over about 0.1 eV.", "A label such as Al1 counts that element's sites, in the structure's order.", "The formation energy is relative to double hcp La, fcc Rh and fcc Al.", "Our list of phases has no other structure of this formula, so none was compared."], "values": {"formation_energy_eV_per_atom": -0.61, "energy_above_hull_meV_per_atom": 0, "cohesive_energy_eV_per_atom": 4.51, "band_gap_eV": 0.0, "states_at_fermi_level_per_eV_per_atom": 0.29, "unenhanced_sommerfeld_coefficient_mJ_per_K2_per_mol_of_atoms": 0.69, "density_g_per_cm3": 4.76, "volume_Å3_per_atom": 16.49, "magnetic_order": "none", "dimensions_of_bonding": 3, "is_polar": false, "nearest_neighbours_Å": {"Rh–Al": 2.59, "Al–Al": 2.64, "La–Al": 3.21}, "neighbours": {"La": "16 Al at 3.21 to 3.59 Å and 4 Rh at 3.48 Å", "Rh": "10 Al at 2.59 to 2.78 Å and 2 La at 3.48 Å [icosahedron]", "Al1": "2 Rh at 2.59 Å, 8 Al at 2.70 to 2.89 Å and 2 La at 3.32 Å [distorted icosahedron]", "Al2 and Al5": "2 Rh at 2.60 to 2.62 Å, 8 Al at 2.68 to 2.90 Å and 2 La at 3.23 to 3.59 Å [distorted icosahedron]", "Al3": "8 Al at 2.66 to 3.08 Å, 2 Rh at 2.68 Å and 1 La at 3.21 Å", "Al4": "9 Al at 2.64 to 3.08 Å, 2 Rh at 2.78 Å and 1 La at 3.21 Å"}, "lowest_mixture_of_other_formulas": [{"formula": "LaRh2Al9", "space_group": "I4_1/amd", "share_of_atoms": 0.923, "formation_energy_eV_per_atom": -0.637, "structure_is_from": "Alexandria"}, {"formula": "Al", "share_of_atoms": 0.077}], "energy_above_that_mixture_meV_per_atom": -22}, "structure": {"cell": {"a": 9.057, "b": 10.328, "c": 9.167}, "sites": [["La", "4c", 0, 0.1234, 0.25], ["Rh", "8d", 0.25, 0.25, 0], ["Al", "8e", 0.2255, 0, 0], ["Al", "8f", 0, 0.1602, 0.6028], ["Al", "8f", 0, 0.3801, 0.053], ["Al", "8g", 0.146, 0.6272, 0.25], ["Al", "8g", 0.2307, 0.3681, 0.25]], "relaxed_in": "r²SCAN", "before_relaxation": {"source": "a guess, made by putting other elements into another crystal's structure, and relaxing or resizing it with learned potentials", "space_group": "Cmcm", "cell": {"a": 9.083, "b": 10.311, "c": 9.181}, "sites": [["La", "4c", 0, 0.1203, 0.25], ["Rh", "8d", 0.25, 0.25, 0], ["Al", "8e", 0.2296, 0, 0], ["Al", "8f", 0, 0.1595, 0.6012], ["Al", "8f", 0, 0.3784, 0.0502], ["Al", "8g", 0.1474, 0.6295, 0.25], ["Al", "8g", 0.2268, 0.3672, 0.25]]}}, "notes_on_the_results": {"notes": ["The relaxed crystal is itself among the listed phases, one built by analogy with a form of LaRu₂Al₁₀.", "No moments survive from a start with parallel spins."]}, "run_times": {"relaxation_and_ground_state": ["The learned potential PET-MAD, first guess at the structure, which DFT may not use (26 atoms): 12 s on 4 vCPUs (AMD EPYC).", "r²SCAN single point, 2 runs (26 atoms): 8 s (72 k-points, light settings) and 28 s (32 k-points, spin-polarised) on 4 vCPUs (AMD EPYC).", "r²SCAN single point, 2 runs (26 atoms): 10 s (72 k-points, spin-polarised, light settings) and 12 s (240 k-points) on 16 vCPUs (AMD EPYC).", "r²SCAN relaxation, 2 runs (26 atoms): 17 s (108 k-points, 5 steps) and 17 s (240 k-points, 3 steps) on 16 vCPUs (AMD EPYC).", "r²SCAN single point with band energies (26 atoms, 108 k-points, bands at 109 k-points): 21 s on 16 vCPUs (AMD EPYC).", "Together these used 24 vCPU-minutes."]}}